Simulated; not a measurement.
{"formula": "Ni3TeO6", "space_group": "R3", "property": "magnetic ground state among collinear orders", "method": {"name": "r²SCAN+U (U = 2.4 eV on Ni)", "program": "dft", "known_error": "On oxides and halides with a U in our tests, it told rightly whether a magnet has a net moment or is an antiferromagnet in 158 of 184, missed measured ordered moments by 0.3 μB on average, and gave an order to 10 of 11 that really have none."}, "notes": ["The moments are spins alone, and a site's is that within a sphere whose radius is about 0.4 of its atom's shortest bond.", "A label such as Ni1 counts that element's sites, in the structure's order.", "The values with spin–orbit coupling rest on a further run, with no atom moved and the spins started along c. All the others leave it out.", "In our tests on oxides of divalent Mn or Ni, the gap in r²SCAN with a U was mostly too narrow, by up to 1.8 eV."], "caution": "Some of these results are doubtful; see the notes after them.", "structure": {"cell": {"a": 5.117, "c": 13.805}, "sites": [["Ni", "3a", 0, 0, 0], ["Ni", "3a", 0, 0, 0.2025], ["Ni", "3a", 0, 0, 0.4933], ["Te", "3a", 0, 0, 0.694], ["O", "9b", 0.0308, 0.6916, 0.764], ["O", "9b", 0.0405, 0.3706, 0.2694]], "relaxed_in": "r²SCAN+U (U = 2.4 eV on Ni)", "starting_structure": "a measured one from the Crystallography Open Database"}, "values": {"magnetic_order": "antiferromagnetic", "kind_of_order_is_decided_in_this_method": true, "net_moment_μB_per_formula_unit": 0.0, "site_moments_μB": {"Ni1": [1.68, -1.68], "Ni2": [1.7, -1.7], "Ni3": [1.69, -1.69], "O1": [0.1, -0.1], "O2": [0.04, -0.04]}, "with_spin_orbit": {"sizes_of_spin_moments_μB": {"Ni": 1.69}}, "without_it_on_the_same_k_points": {"sizes_of_spin_moments_μB": {"Ni": 1.69}}, "list_of_orders": [{"order": "the ground state's order (spins opposed in none of the Ni1–Ni2 pairs at 2.81 Å, none of the Ni2–Ni3 pairs at 3.02 Å, all of the Ni1–Ni2 pairs at 3.46 Å and all of the Ni1–Ni3 pairs at 3.80 Å)", "energy_meV_per_magnetic_atom": -10.2}, {"order": "spins opposed in all of the Ni1–Ni2 pairs at 2.81 Å, none of the Ni2–Ni3 pairs at 3.02 Å, all of the Ni1–Ni2 pairs at 3.46 Å and all of the Ni1–Ni3 pairs at 3.80 Å", "energy_meV_per_magnetic_atom": -9.0}, {"order": "spins opposed in none of the Ni1–Ni2 pairs at 2.81 Å, 1/3 of the Ni2–Ni3 pairs at 3.02 Å, 1/3 of the Ni1–Ni2 pairs at 3.46 Å and 2/3 of the Ni1–Ni3 pairs at 3.80 Å", "energy_meV_per_magnetic_atom": -7.1}, {"order": "parallel spins", "energy_meV_per_magnetic_atom": 0}]}, "measured": ["The measured magnetic order is antiferromagnetic, collinear, with k = (0, 0, 3/2), at 1.5 K, by neutron diffraction, on a powder (Lass et al., arXiv:2610.29420, 2026).", "The measured ordered moment of its Ni atoms is 1.93 μB, taken as equal on the three Ni sites, at 1.5 K, by neutron diffraction, on a powder (Lass et al., arXiv:2610.29420, 2026).", "A real order can be non-collinear, or repeat over a longer distance than any of the few arrangements that are calculated.", "An ordered moment that is measured by neutrons includes the orbital part, and in an antiferromagnet is lowered by zero-point fluctuations of the spins, while a calculated one is the spin within a sphere."], "ground_state": {"method": "r²SCAN+U", "program": "dft", "energy_above_hull_meV_per_atom": 0}, "notes_on_the_results": {"notes": ["By their coarse meshes of k-points, the list's energies can be several meV off.", "Learned potentials relaxed some other structures of this formula and put them higher, and DFT didn't calculate them, so one may still be lower.", "Spins are parallel out to 3.01 Å, and opposed in all of the Ni1–Ni2 pairs at 3.46 Å and in none of the Ni1–Ni3 pairs at 3.69 Å. The spins form (001) layers 2.1 to 2.5 Å apart, two up and two down.", "This is the lowest state found from 17 collinear starts. The list's distances and energies, per Ni, are from rougher runs with fewer k-points, on the structure relaxed from parallel spins. With the two compared states relaxed and with the full k-points, this state lies 10.6 meV per Ni below parallel spins. The list leaves out further states, from −6.2 up."]}}